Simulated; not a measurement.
{"formula": "LaAu3In4", "space_group": "P4/mmm", "property": "surface energy and work function", "of": {"face": "(1 0 0)", "termination": "half a plane of Au2In2, with LaAuIn2 at 2.26 Å beneath it as cut"}, "method": {"name": "r²SCAN on a slab", "program": "dft", "known_error": "In our r²SCAN tests, work functions were 0.2 eV too low on average and up to 0.7 (37 faces of 16 crystals), and five elements' mean surface energies within 21% of measurement; compounds' are untested."}, "notes": ["The surface stress is rough: in our test on one face of a metal, it went from 0.8 to 1.9 N/m with the mesh and the thickness.", "The cut leaves half of one plane on each side, and a face that ends in a whole plane can have very different values.", "The cut breaks 11.9 In–In (3.20 to 3.37 Å), 9.5 Au–In (2.79 to 2.82 Å), 9.5 La–Au (3.47 Å), 4.7 La–In (3.73 Å) and 2.4 Au–Au (2.67 Å) bonds per nm², for the two new faces together.", "The slab is bare and stoichiometric. A learned potential (PET-OMat) chose its cut and starting positions, from which r²SCAN relaxed it. A reconstruction may have been missed, and no other thickness was tried.", "The values leave out spin–orbit coupling."], "values": {"surface_energy_J_per_m2": 0.87, "work_function_eV": 4.2, "tensile_surface_stress_averaged_over_directions_N_per_m": 1.3, "outer_atoms_move_out_from_slab_middle_A": {"Au": -0.64, "In": -0.06}}, "structure": {"cell": {"a": 4.527, "c": 9.305}, "sites": [["La", "1a", 0, 0, 0], ["Au", "1b", 0, 0, 0.5], ["Au", "2h", 0.5, 0.5, 0.1437], ["In", "4i", 0, 0.5, 0.3191]], "relaxed_in": "r²SCAN", "starting_structure": "a calculated one from the Alexandria database", "slab": {"atoms": 24, "thickness_A": 13.6, "surface_cell": {"a": 4.53, "b": 9.3, "gamma": 90.0}}}, "ground_state": {"method": "r²SCAN", "program": "dft", "energy_above_hull_meV_per_atom": 2, "magnetic_order": "none"}, "notes_on_the_results": {"notes": ["Another cut of this face gives 0.82 J/m², as the mean of its two sides."]}, "run_times": {"this_property": ["The learned potential PET-OMat, first guess at the structure, which DFT may not use (8 atoms): 10 s on 4 vCPUs (Intel Xeon).", "The learned potential PET-OMat, screening and relaxations of candidate slabs, 3 runs (at most 112 atoms): from 44 s (1 face) to 8.4 min (12 faces) on 16 vCPUs (AMD EPYC), summing to 11 min.", "r²SCAN relaxation in a fixed cell (32 atoms, 24 k-points, cell with vacuum, 5 steps): 61 s on 16 vCPUs (AMD EPYC).", "r²SCAN relaxation in a fixed cell (24 atoms, 32 k-points, cell with vacuum, 4 steps): 1.7 min on 4 vCPUs (Intel Xeon 6975P-C).", "r²SCAN single point, 4 runs: from 35 s (8 atoms, 1,080 k-points) to 4.1 min (24 atoms, 72 k-points, cell with vacuum) on 4 vCPUs, summing to 8.3 min.", "r²SCAN relaxation in a fixed cell, 3 runs (cell with vacuum): from 28 s (16 atoms, 64 k-points, 5 steps) to 69 s (24 atoms, 32 k-points, 6 steps) on 16 vCPUs (Intel Xeon), summing to 2.2 min.", "r²SCAN single point, 4 runs: from 24 s (16 atoms, 567 k-points) to 48 s (24 atoms, 72 k-points, cell with vacuum) on 16 vCPUs (Intel Xeon), summing to 2.1 min.", "r²SCAN single point (8 atoms, 1,008 k-points): 24 s on 4 vCPUs (Intel Xeon).", "Together these used 5.0 vCPU-hours.", "These runs were for 5 cuts of its faces together."]}}